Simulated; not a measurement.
{"formula": "MgNiAs", "space_group": "P4/nmm", "property": "optical response and colour of a metal", "method": {"name": "r²SCAN", "program": "dft", "known_error": "In our tests on 21 metals, its reflectance near 633 nm missed the measured one by 4 percentage points in the median, but by 19 to 28 in copper, TiN and AuAl₂, and in an earlier test by 38 in VN."}, "notes": ["The spectrum is that of independent particles, without local fields or spin–orbit coupling. The free electrons' damping isn't calculated, but taken as 0.1 eV. The transitions between bands are smeared by 0.1 eV, and their lifetimes, which would smooth peaks and dips, are left out.", "A reflectance is a flat surface's at normal incidence, and the colour is that of its mirror reflection in daylight. They and ε are means over polarisations. The film is free-standing and has that mean ε, and the sunlight is AM1.5G. The sphere is far smaller than the wavelength, and a value for a range is a mean over photon energy. The dip is the lowest clear local minimum from 390 to 750 nm, and its place is only rough.", "The lowest plasmon is taken as the first energy at which ε₁ rises through zero with an ε₂ under 2, or under 5 if that zero is sharp. The strongest peak of energy loss can lie far higher. Over 8 eV ε₁ often grazes zero, so the plasmon can be many eV wide, and another zero could have counted. Its energy hasn't been tested against measurement."], "caution": "The crystal's structure or ground state is in some doubt; see the notes after the results.", "structure": {"origin_choice": 2, "cell": {"a": 3.931, "c": 5.979}, "sites": [["Mg", "2c", 0.25, 0.25, 0.3132], ["Ni", "2a", 0.75, 0.25, 0], ["As", "2c", 0.25, 0.25, 0.7631]], "relaxed_in": "r²SCAN", "starting_structure": "a calculated one from the Open Quantum Materials Database"}, "values": {"unscreened_plasma_energy_of_free_electrons_eV": 4.02, "least_unscreened_plasma_energy_over_polarisations_eV": 3.57, "polarisation_of_plasmon_and_onset": "across c", "lowest_plasmon_eV": 17.52, "interband_onset_eV": null, "reflectance_percent": {"450 nm": 35, "550 nm": 33, "633 nm": 29, "650 nm": 29}, "permittivity_at_633_nm": {"ε1": 5.3, "ε2": 6.1}, "dip_in_reflectance": {"wavelength_nm": 710, "reflectance_percent": 24}, "interband_ε2": {"0.5 eV": 29, "0.75 eV": 29, "1 eV": 20, "1.25 eV": 9.5, "1.5 eV": 5.2, "2 eV": 6.1, "3 eV": 9.6, "5 eV": 7.5}, "colour_CIELAB": {"L*": 64, "a*": -4, "b*": -4, "C*": 5}, "sunlight_absorbed_by_an_opaque_piece_percent": 54, "daylight_through_a_10_nm_film_percent": 46, "width_of_hyperbolic_range_eV": 0.0, "absorption_of_a_small_sphere_in_water_um2_per_um3": {"400 to 700 nm": 13, "700 to 1350 nm": 14}, "mean_interband_ε2_from_800_to_2500_nm": 18}, "ground_state": {"method": "r²SCAN", "program": "dft", "energy_above_hull_meV_per_atom": 10, "magnetic_order": "none"}, "notes_on_the_results": {"notes": ["The free electrons' plasma energy is 4.02 eV (4.2 across c and 3.6 along c). The plasmon is given for light polarised across c, where the crystal conducts best. That polarisation's ε₁ first rises through zero at 1.58 eV, but with an ε₂ of 5.3 that is too damped to count as a plasmon. The lowest zero that is sharp, or has little loss, is the plasmon at 17.52 eV.", "Up to 8 eV, the mean ε₂ of the transitions between bands has local peaks of 13 at 3.3 eV and 13 at 6.2 eV. For light polarised across c, the ε₂ of the transitions between bands is already over 1 at 0.3 eV, the lowest energy that is looked at, so no onset is given. A clear window, in which it stays under 1 just above the plasmon, is looked for only where the plasmon lies under 5 eV.", "At 633 nm, depending on the polarisation, it reflects 32% across c and 23% along c, a contrast of 9 points.", "Between 0.5 and 5 eV, a small sphere of it in water absorbs with its most prominent peak at 1.51 eV, where its cross-section for each volume is 27 μm² per μm³ and ε is −2.5 + 5.4i for the polarisation that absorbs most. By 5 eV that cross-section has risen further, to 47. The sphere's plasmon needs ε₁ near −3.5 and a small ε₂.", "From 3.50 eV to 3.77 eV, ε₁ is negative for one polarisation and positive for another, and that is the widest of several such stretches. But to count as hyperbolic it has to be larger in size than ε₂ in both, and no such range is 0.05 eV wide. Within that stretch it comes nearest at 3.60 eV, where ε is −0.68 + 11i across c and 7.6 + 10i along c.", "The remaining notes are on the crystal's structure and ground state.", "Learned potentials relaxed some other structures of this formula and put them higher, and DFT didn't calculate them, so one may still be lower."]}, "run_times": {"this_property": ["r²SCAN single point with independent-particle optics (6 atoms, 640 k-points, 320-point k-mesh for the optics, 83 bands, k·p interpolation between the k-points): 47 s on 4 vCPUs (AMD EPYC)."]}}